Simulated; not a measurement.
{"formula": "Li2(OH)I", "space_group": "Pnma", "property": "point defect", "of": {"defect": "O vacancy"}, "method": {"name": "DD-RSH-CAM supercell at one k-point, with the atoms held where r²SCAN left them after a search in PBEsol, and corrected for its size", "program": "VASP 6.6.1, with our DFT code for the band gap and the permittivities, and pydefect 0.10.1 for the correction", "known_error": "Seven anion vacancies' levels were 0.2 eV from measured ones on average."}, "notes": ["Charges from +2 to 0 were calculated, in a supercell of 80 atoms whose images lie 12.3 Å apart. There, at one mean-value k-point, away from Γ, VASP relaxed seven defect structures with PBEsol, and then, with r²SCAN, the best at each charge that the defect held. A relaxation stops, often at its first step in the second functional, once it is predicted to gain under 4 meV more in the first or 8 meV in the second, and that gain is counted. One that runs out of steps may have up to 50 meV left. The size correction (after Kumagai and Oba) uses a static permittivity of 4.3 to 5.0 by axis.", "In our tests on nine oxides of Zn, Cd or main-group metals, DD-RSH-CAM's gap was always wider than the measured one, by 0.7 eV on average. So this gap may be too wide, and levels may lie nearer one edge or both than is given.", "The remaining notes are on the crystal's structure and ground state.", "The gap in r²SCAN is typically 20 to 30% too narrow, by our tests.", "With spin–orbit coupling a gap in r²SCAN is usually too narrow, so it needn't be nearer the real one than the gap without."], "caution": "Some of these results are doubtful; see the notes after them.", "structure": {"cell": {"a": 10.335, "b": 5.556, "c": 6.664}, "sites": [["Li", "8d", 0.1095, 0.0004, 0.061], ["O", "4c", 0.4804, 0.25, 0.4177], ["H", "4c", 0.4499, 0.25, 0.2804], ["I", "4c", 0.3258, 0.25, 0.9154]], "relaxed_in": "r²SCAN", "starting_structure": "a calculated one from the Materials Project"}, "values": {"host_band_gap_eV": 7.33, "stable_charges": [2, 0], "further_charges_may_be_stable": true, "transition_levels": [{"charges": "+2/0", "above_valence_band_eV": 2.41, "below_conduction_band_eV": 4.92}]}, "ground_state": {"method": "r²SCAN", "program": "our DFT code", "energy_above_hull_meV_per_atom": 0, "magnetic_order": "none"}, "notes_on_the_results": {"notes": ["VASP then ran DD-RSH-CAM on three of the defect's structures and on the perfect cell, with the atoms held. Those are the states that were stable in r²SCAN or might become so, and the hybrid hasn't tested any other charge. The valence-band top is the perfect cell's highest level, moved by r²SCAN's step from its k-point to the true top, and the gap of 7.3 eV is DD-RSH-CAM's by our DFT code. These values leave out spin–orbit coupling, which narrows the ground state's gap by 0.24 eV. DD-RSH-CAM's share of exact exchange falls from 100% at short range to 37% at long range, which is the inverse of the crystal's electronic permittivity, and is half way between at 0.4 Å.", "As the Fermi level rises through the gap, the defect's charge goes from +2 to 0. (+2/0) lies 2.41 eV above the valence-band top and 4.92 eV below the conduction-band bottom. It takes more than one electron at once (negative U), and there the charge +1 lies 1.22 eV higher. No negative state was found to be stable in the gap.", "Counting from the valence-band top, the study from r²SCAN's energies, in HSE06's gap of 5.4 eV, has (+2/0) at 1.25 eV. That puts (+2/0) 4.20 eV below HSE06's conduction-band bottom.", "At a charge of +2, one H atom nearby moves 2.2 Å away from the site, and then has 2 I at 1.86 to 2.04 Å. At a charge of 0, one H atom nearby moves 1.2 Å, into the empty site, and then has 4 Li at 1.89 to 1.92 Å.", "At a charge of 0, DD-RSH-CAM leaves a force of 1.0 eV/Å, net of any in the perfect cell, on an atom, so that state might gain up to some tenths of an eV by relaxing.", "No run was made at a negative charge, since the search stops where PBEsol shows no level of the defect's own for more electrons, so such a state isn't ruled out.", "At a charge of 0 it has in effect become H on O's site beside a vacancy of H. No barrier to that change was calculated, so a plain vacancy may persist, with other levels. Only the nearest neighbours are listed, so longer bonds may be left out.", "The remaining notes are on the crystal's structure and ground state.", "The competing phase LiI in space group P6_3mc has its ions in tetrahedra, and isn't the usual form, which is rock salt."]}, "run_times": {"this_property": ["Our DFT code, r²SCAN DFPT permittivity and Born charges with their ground state (20 atoms, 24 k-points, further k-points of its own for the field's response): 18 s on 16 vCPUs (AMD EPYC).", "Our DFT code, RPA@r²SCAN dielectric matrix at one q-point with its ground state (20 atoms, 2 k-points, 1,596 empty bands, 150 eV screening cutoff): 42 s on 16 vCPUs (AMD EPYC).", "Our DFT code, DD-RSH-CAM single point (20 atoms, 18 k-points): 42 s on 16 vCPUs (AMD EPYC).", "Our DFT code, DD-RSH-CAM's screened stand-in single point with band energies (20 atoms, 18 k-points, bands at 2 k-points): 80 s on 16 vCPUs (AMD EPYC).", "Our DFT code, r²SCAN single point (20 atoms, 24 k-points): 11 s on 4 vCPUs (AMD EPYC).", "Our DFT code, HSE06 single point with band energies (20 atoms, 18 k-points, bands at 2 k-points): 52 s on 16 vCPUs (AMD EPYC).", "Our DFT code, r²SCAN single point with band energies (20 atoms, 64 k-points, bands at 4 k-points): 17 s on 4 vCPUs (AMD EPYC).", "Our DFT code, r²SCAN DFPT Γ-point phonons, permittivity and Born charges with their ground state (20 atoms, 24 k-points, further k-points of its own for the field's response): 28 s on 16 vCPUs (AMD EPYC).", "pydefect, finite-size charge corrections, 9 runs: 2 to 3 s each on 4 vCPUs, summing to 24 s.", "Its runs, timed or not, include those on the perfect crystal, and the semilocal search for the defect's structures."]}}